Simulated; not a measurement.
{"material": "amorphous Mg₀.₉Er₀.₁O₁.₀₅ on Si", "family": "amorphous insulators on silicon, germanium and other cubic channels", "design": {"channel": "Si", "host": "Mg", "guest": "Er", "share": 0.1, "nitrogen": 0}, "what": "one periodic stack of amorphous Mg₀.₉Er₀.₁O₁.₀₅ and Si(001), with two interfaces", "formula": "Er6Mg58O83Si88", "method": "A stack is periodic, with two abrupt interfaces on Si(001), and has no native oxide, interlayer, hydrogen or fixed charge. The insulator has just enough extra anions to take the electrons of the faces' cut bonds. The insulator was melted and quenched between the faces by the learned potential PET-MAD, with every mass set to 25 u, under restraints that keep the channel whole, its back bonds free of anions, the anions apart and the film unpolarised. Then r²SCAN relaxed it for up to about eight steps at one k-point, with the channel's inner planes held, and lined up the two sides by the potentials at their atoms. The insulator's edges are medians over 6 cells of the glass alone, which PET-MAD quenched and r²SCAN relaxed. They are from PBE0 with 1/ε∞ of exact exchange, in one snapshot of PET-MAD's zero-point and 300 K vibrations. The channel's edges are HSE06's at r²SCAN's lattice, with the valence edge raised as spin–orbit coupling raises r²SCAN's. The code is our DFT code, but for the channel's lattice and spin–orbit shift and the glass's ε∞, which are VASP's.", "check_against_measurements": {"summary": "This method failed its check, against internal photoemission from one group on 12 channels and photoemission from seven groups on silicon. Between channels, a change in the insulator's conduction edge over the channel's valence edge was 0.68 eV off (root mean square), where 0.5 was allowed and predicting no change gives 0.70. A change of insulator was 0.69 eV off for electrons, against 0.64, and 0.87 for holes, against 0.92. Without silica, both were about twice as far off as predicting no change. Against internal photoemission, the conduction edges of insulators other than silica lay 0.5 eV too low on silicon, on average, and 0.5 eV too high on germanium. Barriers for holes were 0.7 eV too high on average, and Al₂O₃'s and HfO₂'s on silicon 0.9 to 2.3 eV too high. Nine of the alloy channels weren't compared, SiGe among them. The channel's gap, which the barrier for electrons subtracts, is unchecked, as are the density, the permittivity and the bonds.", "properties": {}}, "known_limit": "Where our DFT code holds a lanthanide's 4f shell in the core, it uses pslibrary's PAW files with an added f projector. That projector was set by agreement with VASP, so a repeat in VASP isn't wholly independent.", "caveats": ["The potential feels no long-range field, and it sets where the ions near the interface end up, and so the interface's dipole. Melting eight pairs again in r²SCAN moved their mean barriers by up to 0.7 eV, and the standard errors leave that out.", "A stack has a gap if r²SCAN gives it over 0.3 eV at its one k-point. The others are averaged in, and the mean is unsound if they are the majority.", "The learned potential treated Er as Y. DFT has Er with its 4f shell in the core, so the edges leave out any 4f levels.", "By our own rule, a cell is partly crystallised if its cations' strongest Bragg peak is over half a perfect crystal's. Glassy ones have 0.15 to 0.4 of it, and some lie between.", "The hybrid's gaps of these glasses can miss those of real films by about 2 eV either way. Silica's is 9.9 eV against a measured 8.9 (Afanas'ev and Stesmans, 2000)."], "against_photoemission": "This very pair wasn't compared. In the check's MgO on Si, the insulator's conduction edge over the channel's valence edge is 0.80 eV below one group's measured value, and the barrier for holes is 0.31 eV above what follows from that group's gap of the insulator. This design may miss by another amount.", "this_stack": {"electron_barrier_ev": 1.442, "hole_barrier_ev": 3.168, "r2scan_gap_at_one_k_point_ev": 0.795}, "mean_of_all_stacks": {"electron_barrier_ev": 1.345, "hole_barrier_ev": 3.266, "percent_with_a_gap": 100.0}, "partly_crystallised": false, "strongest_bragg_peak_of_the_cations": 0.177, "mean_atom_of_the_channel_faces": {"bonds_to_insulator_anions": 2.0, "bonds_to_insulator_cations": 0.125, "bonds_along_the_face": 0.125, "share_with_under_four_bonds": 0.0}, "largest_force_left_ev_angstrom": 0.124, "quench_ps": 14.1, "structure_from_learned_potential": {"lattice_angstrom": [[10.88, 0.0, 0.0], [0.0, 10.88, 0.0], [0.0, 0.0, 30.636]], "sites_fractional": [["Si", 0.0216, 0.0052, 0.4401], ["Si", 0.2344, 0.2031, 0.4428], ["Si", 0.9563, 0.504, 0.4577], ["Si", 0.2765, 0.7871, 0.4379], ["Si", 0.4479, 0.9397, 0.4422], ["Si", 0.7761, 0.2625, 0.4489], ["Si", 0.5128, 0.5309, 0.4447], ["Si", 0.7159, 0.748, 0.4457], ["Si", 0.1413, 0.3634, 0.4019], ["Si", 0.3786, 0.108, 0.3998], ["Si", 0.1277, 0.8743, 0.3937], ["Si", 0.3756, 0.6308, 0.3979], ["Si", 0.6257, 0.375, 0.406], ["Si", 0.8803, 0.1285, 0.4004], ["Si", 0.612, 0.8735, 0.3974], ["Si", 0.8656, 0.6286, 0.4036], ["Si", 0.0012, 0.2535, 0.3557], ["Si", 0.2513, 0.0006, 0.3521], ["Si", 0.9957, 0.7446, 0.3557], ["Si", 0.2516, 0.4989, 0.3557], ["Si", 0.5016, 0.2489, 0.3585], ["Si", 0.7486, 0.0022, 0.3569], ["Si", 0.4981, 0.7486, 0.3521], ["Si", 0.7467, 0.4984, 0.3574], ["Si", 0.125, 0.125, 0.3107], ["Si", 0.375, 0.375, 0.3107], ["Si", 0.125, 0.625, 0.3107], ["Si", 0.375, 0.875, 0.3107], ["Si", 0.625, 0.125, 0.3107], ["Si", 0.875, 0.375, 0.3107], ["Si", 0.625, 0.625, 0.3107], ["Si", 0.875, 0.875, 0.3107], ["Si", 0.0, 0.0, 0.2663], ["Si", 0.25, 0.25, 0.2663], ["Si", 0.0, 0.5, 0.2663], ["Si", 0.25, 0.75, 0.2663], ["Si", 0.5, 0.0, 0.2663], ["Si", 0.75, 0.25, 0.2663], ["Si", 0.5, 0.5, 0.2663], ["Si", 0.75, 0.75, 0.2663], ["Si", 0.125, 0.375, 0.2219], ["Si", 0.375, 0.125, 0.2219], ["Si", 0.125, 0.875, 0.2219], ["Si", 0.375, 0.625, 0.2219], ["Si", 0.625, 0.375, 0.2219], ["Si", 0.875, 0.125, 0.2219], ["Si", 0.625, 0.875, 0.2219], ["Si", 0.875, 0.625, 0.2219], ["Si", 0.0, 0.25, 0.1776], ["Si", 0.25, 0.0, 0.1776], ["Si", 0.0, 0.75, 0.1776], ["Si", 0.25, 0.5, 0.1776], ["Si", 0.5, 0.25, 0.1776], ["Si", 0.75, 0.0, 0.1776], ["Si", 0.5, 0.75, 0.1776], ["Si", 0.75, 0.5, 0.1776], ["Si", 0.125, 0.125, 0.1332], ["Si", 0.375, 0.375, 0.1332], ["Si", 0.125, 0.625, 0.1332], ["Si", 0.375, 0.875, 0.1332], ["Si", 0.625, 0.125, 0.1332], ["Si", 0.875, 0.375, 0.1332], ["Si", 0.625, 0.625, 0.1332], ["Si", 0.875, 0.875, 0.1332], ["Si", 0.9965, 0.0042, 0.0876], ["Si", 0.2546, 0.2474, 0.0895], ["Si", 0.9991, 0.4999, 0.0853], ["Si", 0.245, 0.7533, 0.0872], ["Si", 0.5026, 0.9985, 0.0883], ["Si", 0.7496, 0.2514, 0.0875], ["Si", 0.4991, 0.503, 0.0882], ["Si", 0.756, 0.7435, 0.0881], ["Si", 0.1299, 0.3681, 0.0444], ["Si", 0.3898, 0.1337, 0.0438], ["Si", 0.1227, 0.8825, 0.0422], ["Si", 0.3724, 0.632, 0.0428], ["Si", 0.6325, 0.3847, 0.0456], ["Si", 0.8759, 0.1318, 0.0401], ["Si", 0.6284, 0.868, 0.0457], ["Si", 0.8754, 0.6256, 0.0367], ["Si", 0.0332, 0.2254, 0.9959], ["Si", 0.2459, 0.0258, 0.0031], ["Si", 0.9747, 0.7882, 0.9944], ["Si", 0.2757, 0.4759, 0.003], ["Si", 0.4973, 0.2836, 0.999], ["Si", 0.7588, 0.9857, 0.0016], ["Si", 0.5215, 0.7299, 0.9983], ["Si", 0.7436, 0.5665, 0.9768], ["Mg", 0.7592, 0.0198, 0.6111], ["O", 0.7414, 0.4312, 0.9541], ["Mg", 0.1867, 0.8874, 0.7207], ["Er", 0.545, 0.9172, 0.704], ["O", 0.5039, 0.738, 0.7348], ["Mg", 0.7621, 0.0639, 0.781], ["O", 0.8691, 0.379, 0.4702], ["O", 0.676, 0.4429, 0.5444], ["O", 0.6222, 0.4637, 0.7263], ["Mg", 0.6776, 0.1496, 0.911], ["Mg", 0.3384, 0.1298, 0.7401], ["O", 0.125, 0.3975, 0.7986], ["Mg", 0.2389, 0.5138, 0.7699], ["Mg", 0.4214, 0.7261, 0.8955], ["Mg", 0.5406, 0.2152, 0.6687], ["O", 0.2132, 0.5097, 0.957], ["Mg", 0.1235, 0.622, 0.9211], ["O", 0.4849, 0.2105, 0.5584], ["Mg", 0.4963, 0.9894, 0.8294], ["O", 0.2598, 0.2644, 0.8844], ["Mg", 0.2681, 0.4389, 0.4928], ["O", 0.383, 0.3783, 0.7938], ["O", 0.5537, 0.3302, 0.8611], ["O", 0.8358, 0.8984, 0.6501], ["O", 0.2595, 0.4252, 0.5554], ["O", 0.4675, 0.705, 0.5506], ["O", 0.0856, 0.839, 0.5632], ["O", 0.0378, 0.7698, 0.9455], ["O", 0.9643, 0.9286, 0.4805], ["O", 0.9751, 0.6702, 0.6507], ["O", 0.0406, 0.476, 0.8962], ["O", 0.5213, 0.5761, 0.8899], ["O", 0.3747, 0.2531, 0.6425], ["O", 0.8789, 0.9296, 0.8102], ["Mg", 0.7464, 0.3301, 0.8366], ["Er", 0.981, 0.5093, 0.8308], ["O", 0.3473, 0.9624, 0.5881], ["Mg", 0.9574, 0.0217, 0.6805], ["O", 0.5265, 0.0662, 0.8871], ["O", 0.5167, 0.8015, 0.9488], ["Mg", 0.5655, 0.6959, 0.6169], ["O", 0.3518, 0.9736, 0.7084], ["O", 0.0905, 0.9838, 0.8833], ["O", 0.3334, 0.5142, 0.7096], ["O", 0.7981, 0.4817, 0.8664], ["O", 0.8302, 0.218, 0.8827], ["Mg", 0.1822, 0.8842, 0.9262], ["O", 0.1366, 0.1179, 0.9854], ["O", 0.5987, 0.6024, 0.9885], ["Mg", 0.6913, 0.6268, 0.8689], ["Mg", 0.4555, 0.4066, 0.7368], ["Er", 0.174, 0.2025, 0.6507], ["O", 0.6997, 0.6568, 0.6638], ["Mg", 0.5777, 0.3508, 0.5849], ["O", 0.6788, 0.0105, 0.9556], ["Mg", 0.0714, 0.005, 0.5849], ["O", 0.7783, 0.6636, 0.9387], ["Mg", 0.6033, 0.8429, 0.5353], ["Mg", 0.5751, 0.1184, 0.5149], ["O", 0.2074, 0.7514, 0.4845], ["Mg", 0.011, 0.0065, 0.776], ["O", 0.3115, 0.9719, 0.9584], ["Mg", 0.8818, 0.3865, 0.9156], ["Mg", 0.4305, 0.2206, 0.8918], ["O", 0.3309, 0.6201, 0.8101], ["O", 0.6248, 0.6583, 0.8083], ["O", 0.1504, 0.171, 0.5777], ["Mg", 0.3673, 0.5604, 0.573], ["Mg", 0.8824, 0.7778, 0.6954], ["Mg", 0.3841, 0.6839, 0.6922], ["Mg", 0.1157, 0.4818, 0.5916], ["Mg", 0.3383, 0.4271, 0.6522], ["Mg", 0.7311, 0.8123, 0.8042], ["O", 0.0043, 0.8857, 0.7247], ["Mg", 0.1061, 0.7724, 0.6256], ["O", 0.7425, 0.8087, 0.8714], ["Er", 0.2908, 0.811, 0.5498], ["O", 0.4365, 0.5008, 0.4886], ["Mg", 0.8163, 0.9984, 0.5149], ["Mg", 0.3028, 0.2433, 0.554], ["Mg", 0.6081, 0.5972, 0.531], ["O", 0.9468, 0.393, 0.5843], ["O", 0.1575, 0.4228, 0.6499], ["Mg", 0.7409, 0.3325, 0.7427], ["Mg", 0.4967, 0.0569, 0.5952], ["O", 0.0335, 0.706, 0.8354], ["O", 0.4879, 0.2285, 0.7296], ["Mg", 0.8176, 0.7241, 0.6196], ["O", 0.9612, 0.1792, 0.6438], ["O", 0.7303, 0.1651, 0.4859], ["Mg", 0.847, 0.4575, 0.5384], ["O", 0.0094, 0.2764, 0.9464], ["Mg", 0.1251, 0.5851, 0.6838], ["O", 0.1637, 0.8867, 0.789], ["Mg", 0.8996, 0.5334, 0.7362], ["Mg", 0.6391, 0.4889, 0.6631], ["Mg", 0.6522, 0.6357, 0.7429], ["O", 0.5431, 0.2511, 0.948], ["O", 0.958, 0.5829, 0.5029], ["O", 0.6991, 0.7165, 0.5718], ["O", 0.1302, 0.9732, 0.6471], ["Mg", 0.9773, 0.2174, 0.5785], ["O", 0.2872, 0.2632, 0.4868], ["Mg", 0.229, 0.7543, 0.8332], ["Mg", 0.0292, 0.7708, 0.5076], ["O", 0.8586, 0.8845, 0.9789], ["Er", 0.9411, 0.8458, 0.8717], ["O", 0.8834, 0.3845, 0.7031], ["O", 0.3835, 0.378, 0.9867], ["O", 0.8999, 0.0604, 0.5664], ["O", 0.4845, 0.5127, 0.6207], ["Er", 0.0158, 0.2763, 0.7524], ["O", 0.4881, 0.9644, 0.493], ["O", 0.1246, 0.1067, 0.4566], ["O", 0.6736, 0.3242, 0.6402], ["O", 0.4015, 0.8453, 0.8425], ["O", 0.1744, 0.1848, 0.7227], ["O", 0.3661, 0.1162, 0.8078], ["O", 0.0979, 0.4528, 0.447], ["Mg", 0.2403, 0.2765, 0.8211], ["O", 0.2203, 0.7503, 0.6792], ["O", 0.6503, 0.002, 0.5583], ["O", 0.4637, 0.8035, 0.6508], ["O", 0.0837, 0.1471, 0.8142], ["O", 0.7367, 0.8313, 0.4888], ["Mg", 0.4526, 0.4942, 0.8371], ["O", 0.6199, 0.9465, 0.7798], ["Mg", 0.2143, 0.0201, 0.8303], ["O", 0.8978, 0.1139, 0.741], ["Mg", 0.312, 0.9091, 0.648], ["O", 0.221, 0.6524, 0.5913], ["O", 0.2429, 0.7368, 0.898], ["Mg", 0.4875, 0.9831, 0.9426], ["Mg", 0.5867, 0.4247, 0.9173], ["O", 0.622, 0.6318, 0.4637], ["Mg", 0.4652, 0.7352, 0.7962], ["Mg", 0.7051, 0.8247, 0.9333], ["O", 0.07, 0.5943, 0.7461], ["Mg", 0.0109, 0.7577, 0.7724], ["Mg", 0.8636, 0.3317, 0.6445], ["O", 0.5974, 0.0537, 0.6493], ["O", 0.8641, 0.4043, 0.7854], ["Mg", 0.161, 0.3641, 0.9222], ["Mg", 0.0052, 0.149, 0.8749], ["O", 0.828, 0.6987, 0.7515], ["Mg", 0.5086, 0.2424, 0.7982], ["O", 0.6852, 0.2217, 0.7904]]}, "structure_after_r2scan": {"lattice_angstrom": [[10.88, 0.0, 0.0], [0.0, 10.88, 0.0], [0.0, 0.0, 30.636]], "sites_fractional": [["Si", 0.0214, 0.0072, 0.4412], ["Si", 0.2345, 0.2024, 0.4439], ["Si", 0.9562, 0.5052, 0.4586], ["Si", 0.2782, 0.7892, 0.439], ["Si", 0.4481, 0.9394, 0.4428], ["Si", 0.7761, 0.2642, 0.45], ["Si", 0.514, 0.5308, 0.4456], ["Si", 0.7167, 0.7472, 0.4464], ["Si", 0.1425, 0.3638, 0.4027], ["Si", 0.3787, 0.1082, 0.4001], ["Si", 0.1273, 0.8753, 0.3948], ["Si", 0.376, 0.6311, 0.3989], ["Si", 0.6255, 0.3747, 0.4068], ["Si", 0.8796, 0.1294, 0.4013], ["Si", 0.6133, 0.8736, 0.3981], ["Si", 0.8658, 0.6292, 0.404], ["Si", 0.0021, 0.2541, 0.3563], ["Si", 0.251, 0.0006, 0.3523], ["Si", 0.9966, 0.7454, 0.356], ["Si", 0.2517, 0.4994, 0.3562], ["Si", 0.5016, 0.2492, 0.3584], ["Si", 0.7491, 0.0025, 0.357], ["Si", 0.4985, 0.749, 0.3524], ["Si", 0.7465, 0.4978, 0.3576], ["Si", 0.125, 0.125, 0.3107], ["Si", 0.375, 0.375, 0.3107], ["Si", 0.125, 0.625, 0.3107], ["Si", 0.375, 0.875, 0.3107], ["Si", 0.625, 0.125, 0.3107], ["Si", 0.875, 0.375, 0.3107], ["Si", 0.625, 0.625, 0.3107], ["Si", 0.875, 0.875, 0.3107], ["Si", 0.0, 0.0, 0.2663], ["Si", 0.25, 0.25, 0.2663], ["Si", 0.0, 0.5, 0.2663], ["Si", 0.25, 0.75, 0.2663], ["Si", 0.5, 0.0, 0.2663], ["Si", 0.75, 0.25, 0.2663], ["Si", 0.5, 0.5, 0.2663], ["Si", 0.75, 0.75, 0.2663], ["Si", 0.125, 0.375, 0.2219], ["Si", 0.375, 0.125, 0.2219], ["Si", 0.125, 0.875, 0.2219], ["Si", 0.375, 0.625, 0.2219], ["Si", 0.625, 0.375, 0.2219], ["Si", 0.875, 0.125, 0.2219], ["Si", 0.625, 0.875, 0.2219], ["Si", 0.875, 0.625, 0.2219], ["Si", 0.0, 0.25, 0.1776], ["Si", 0.25, 0.0, 0.1776], ["Si", 0.0, 0.75, 0.1776], ["Si", 0.25, 0.5, 0.1776], ["Si", 0.5, 0.25, 0.1776], ["Si", 0.75, 0.0, 0.1776], ["Si", 0.5, 0.75, 0.1776], ["Si", 0.75, 0.5, 0.1776], ["Si", 0.125, 0.125, 0.1332], ["Si", 0.375, 0.375, 0.1332], ["Si", 0.125, 0.625, 0.1332], ["Si", 0.375, 0.875, 0.1332], ["Si", 0.625, 0.125, 0.1332], ["Si", 0.875, 0.375, 0.1332], ["Si", 0.625, 0.625, 0.1332], ["Si", 0.875, 0.875, 0.1332], ["Si", 0.9967, 0.004, 0.0877], ["Si", 0.2546, 0.2476, 0.0899], ["Si", 0.9981, 0.5009, 0.086], ["Si", 0.2446, 0.7537, 0.0878], ["Si", 0.5018, 0.999, 0.0889], ["Si", 0.7464, 0.2532, 0.0882], ["Si", 0.5007, 0.5005, 0.0885], ["Si", 0.756, 0.7435, 0.0883], ["Si", 0.1296, 0.3705, 0.0458], ["Si", 0.391, 0.1346, 0.0442], ["Si", 0.1236, 0.8826, 0.0425], ["Si", 0.3726, 0.6322, 0.0441], ["Si", 0.641, 0.3921, 0.0448], ["Si", 0.8747, 0.1342, 0.0415], ["Si", 0.6274, 0.869, 0.0467], ["Si", 0.8761, 0.6259, 0.0373], ["Si", 0.0335, 0.2273, 0.9981], ["Si", 0.2458, 0.0267, 0.0048], ["Si", 0.9743, 0.788, 0.9955], ["Si", 0.2759, 0.4772, 0.0041], ["Si", 0.4995, 0.2864, 0.0014], ["Si", 0.7591, 0.9866, 0.0032], ["Si", 0.5211, 0.7305, 0.9993], ["Si", 0.742, 0.5633, 0.9799], ["Mg", 0.7575, 0.0182, 0.6121], ["O", 0.7423, 0.4315, 0.9545], ["Mg", 0.1835, 0.8911, 0.7203], ["Er", 0.5405, 0.9162, 0.705], ["O", 0.5026, 0.7386, 0.7359], ["Mg", 0.7598, 0.0648, 0.782], ["O", 0.8686, 0.3796, 0.472], ["O", 0.6762, 0.4452, 0.5466], ["O", 0.6233, 0.4632, 0.728], ["Mg", 0.6768, 0.1521, 0.9125], ["Mg", 0.3366, 0.1311, 0.7403], ["O", 0.1244, 0.3964, 0.8], ["Mg", 0.2396, 0.5128, 0.7714], ["Mg", 0.4202, 0.7262, 0.8964], ["Mg", 0.5376, 0.2129, 0.6696], ["O", 0.2117, 0.5099, 0.9582], ["Mg", 0.1215, 0.6214, 0.9215], ["O", 0.4849, 0.21, 0.5605], ["Mg", 0.494, 0.9906, 0.8305], ["O", 0.2626, 0.2673, 0.8858], ["Mg", 0.2717, 0.4342, 0.4936], ["O", 0.3849, 0.38, 0.795], ["O", 0.5552, 0.3318, 0.8628], ["O", 0.8348, 0.8994, 0.6516], ["O", 0.2593, 0.423, 0.5563], ["O", 0.4653, 0.7041, 0.5522], ["O", 0.0874, 0.838, 0.565], ["O", 0.0344, 0.7686, 0.9463], ["O", 0.9653, 0.9319, 0.4823], ["O", 0.9731, 0.6699, 0.6525], ["O", 0.0418, 0.4746, 0.8959], ["O", 0.5213, 0.5769, 0.8914], ["O", 0.37, 0.2509, 0.6452], ["O", 0.877, 0.9339, 0.8127], ["Mg", 0.7463, 0.3322, 0.8376], ["Er", 0.9821, 0.5085, 0.8314], ["O", 0.3458, 0.9594, 0.5884], ["Mg", 0.9559, 0.0243, 0.6816], ["O", 0.5257, 0.0672, 0.8885], ["O", 0.5155, 0.8021, 0.9502], ["Mg", 0.5627, 0.6965, 0.6179], ["O", 0.352, 0.9732, 0.7101], ["O", 0.086, 0.9832, 0.8844], ["O", 0.3322, 0.5136, 0.7107], ["O", 0.8009, 0.4835, 0.8671], ["O", 0.8297, 0.2191, 0.8841], ["Mg", 0.1788, 0.8844, 0.9276], ["O", 0.1378, 0.1215, 0.9875], ["O", 0.5956, 0.6021, 0.9901], ["Mg", 0.6924, 0.6266, 0.8701], ["Mg", 0.4559, 0.4065, 0.7375], ["Er", 0.1708, 0.204, 0.6522], ["O", 0.6969, 0.6562, 0.6654], ["Mg", 0.5783, 0.3505, 0.586], ["O", 0.6799, 0.0116, 0.9571], ["Mg", 0.0733, 0.0042, 0.5866], ["O", 0.7765, 0.6638, 0.9426], ["Mg", 0.602, 0.8443, 0.5357], ["Mg", 0.5732, 0.1197, 0.5155], ["O", 0.2106, 0.7573, 0.4863], ["Mg", 0.0082, 0.0074, 0.7768], ["O", 0.3095, 0.9724, 0.9597], ["Mg", 0.8823, 0.3885, 0.9163], ["Mg", 0.4318, 0.223, 0.8933], ["O", 0.3308, 0.6204, 0.8117], ["O", 0.6239, 0.6585, 0.8097], ["O", 0.15, 0.1713, 0.5801], ["Mg", 0.367, 0.5584, 0.5737], ["Mg", 0.8818, 0.7794, 0.6968], ["Mg", 0.3822, 0.684, 0.6934], ["Mg", 0.1155, 0.4792, 0.5921], ["Mg", 0.3363, 0.4255, 0.6532], ["Mg", 0.7299, 0.8134, 0.8059], ["O", 0.002, 0.8875, 0.7262], ["Mg", 0.1054, 0.7695, 0.6268], ["O", 0.7463, 0.8071, 0.8733], ["Er", 0.2891, 0.8071, 0.5516], ["O", 0.4384, 0.5, 0.4898], ["Mg", 0.816, 0.0009, 0.516], ["Mg", 0.3023, 0.2405, 0.5556], ["Mg", 0.6084, 0.5986, 0.5321], ["O", 0.9467, 0.3925, 0.5851], ["O", 0.1558, 0.4211, 0.6509], ["Mg", 0.7432, 0.3308, 0.7437], ["Mg", 0.4959, 0.054, 0.5959], ["O", 0.0308, 0.7043, 0.8364], ["O", 0.4872, 0.2285, 0.7308], ["Mg", 0.8147, 0.7248, 0.6213], ["O", 0.9621, 0.1815, 0.6456], ["O", 0.7305, 0.169, 0.488], ["Mg", 0.8468, 0.4552, 0.5386], ["O", 0.0081, 0.2805, 0.9492], ["Mg", 0.1248, 0.5833, 0.6853], ["O", 0.1621, 0.8864, 0.7903], ["Mg", 0.8996, 0.5334, 0.7375], ["Mg", 0.6373, 0.4883, 0.6644], ["Mg", 0.6516, 0.6368, 0.7436], ["O", 0.5428, 0.2526, 0.9502], ["O", 0.9594, 0.5837, 0.504], ["O", 0.6969, 0.7196, 0.5733], ["O", 0.1313, 0.9767, 0.6497], ["Mg", 0.9769, 0.2161, 0.5799], ["O", 0.2898, 0.2582, 0.4885], ["Mg", 0.2291, 0.7552, 0.8343], ["Mg", 0.03, 0.7739, 0.5087], ["O", 0.8602, 0.8866, 0.9815], ["Er", 0.942, 0.845, 0.8712], ["O", 0.8864, 0.384, 0.7047], ["O", 0.3851, 0.3808, 0.989], ["O", 0.8998, 0.0587, 0.5685], ["O", 0.4829, 0.5107, 0.6221], ["Er", 0.0156, 0.2768, 0.7541], ["O", 0.4877, 0.9645, 0.4938], ["O", 0.1247, 0.107, 0.4586], ["O", 0.6729, 0.3231, 0.6419], ["O", 0.4025, 0.8454, 0.8443], ["O", 0.1712, 0.185, 0.7237], ["O", 0.3635, 0.1173, 0.8089], ["O", 0.0969, 0.4512, 0.448], ["Mg", 0.2414, 0.2775, 0.8224], ["O", 0.2183, 0.7499, 0.6808], ["O", 0.6497, 0.0031, 0.5591], ["O", 0.4627, 0.804, 0.6526], ["O", 0.0814, 0.1478, 0.8149], ["O", 0.7382, 0.8297, 0.4899], ["Mg", 0.456, 0.4961, 0.8378], ["O", 0.618, 0.9468, 0.781], ["Mg", 0.2115, 0.0215, 0.8308], ["O", 0.8956, 0.1177, 0.7428], ["Mg", 0.3121, 0.9107, 0.6488], ["O", 0.2223, 0.6512, 0.5928], ["O", 0.241, 0.7376, 0.8992], ["Mg", 0.4867, 0.9846, 0.9439], ["Mg", 0.5871, 0.4264, 0.9188], ["O", 0.6226, 0.6318, 0.4649], ["Mg", 0.4647, 0.7363, 0.7973], ["Mg", 0.7068, 0.8242, 0.9348], ["O", 0.0702, 0.5929, 0.7477], ["Mg", 0.0134, 0.756, 0.7729], ["Mg", 0.8643, 0.333, 0.6458], ["O", 0.5939, 0.0505, 0.6509], ["O", 0.8662, 0.4026, 0.7869], ["Mg", 0.16, 0.3636, 0.9231], ["Mg", 0.9989, 0.1457, 0.8737], ["O", 0.8285, 0.6994, 0.753], ["Mg", 0.5077, 0.2422, 0.7987], ["O", 0.6841, 0.2229, 0.7919]]}, "definitions": "The barrier for holes is the channel's valence edge less the insulator's, and that for electrons is the insulator's conduction edge less the channel's. By our own rule, the glass's valence edge passes over one filled level for every 20 anions, which in oxides usually puts it 0.2 to 0.7 eV under the highest, and with nitrogen can put it further. Its conduction edge passes over up to as many empty levels that are spread over fewer than ten atoms.", "run_times": ["r²SCAN and HSE06 on the channel's crystal in our DFT code (8 atoms): 26 s on 16 vCPUs (Intel Xeon).", "melt, quench and vibrations of the glass with PET-MAD, 6 runs (127 atoms): 2,416 to 4,914 s each on 4 vCPUs (AMD EPYC).", "r²SCAN relaxation of the glass in our DFT code, 6 runs (127 atoms): 171 to 500 s each on 16 vCPUs (AMD EPYC, Intel Xeon).", "levels of the glass in our DFT code, once with HSE06 and twice with dielectric-dependent PBE0, 6 runs (127 atoms): 329 to 1,251 s each on 16 vCPUs (AMD EPYC, Intel Xeon).", "melt and quench of the insulator on the channel with PET-MAD, 10 runs (235 atoms): 672 to 1,534 s each on 16 vCPUs (AMD EPYC, Intel Xeon).", "r²SCAN relaxation of the stack in our DFT code, 10 runs (235 atoms): 161 to 289 s each on 16 vCPUs (AMD EPYC, Intel Xeon)."]}